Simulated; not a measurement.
{"formula": "YAgAl", "space_group": "C2/m", "property": "relaxed structure and formation energy", "method": {"name": "r²SCAN", "program": "dft", "known_error": "On alloys and other crystals with few anions or none in our tests, it missed measured formation enthalpies by 0.05 eV per atom and volumes by 1.5% on average. Its competing phases and elements may have used any of our builds. Put on one zero, their energies agreed within 0.13 meV per atom in nine of ten, but about one magnetic run in fifty ended in another state."}, "notes": ["A learned potential took the relaxation's first steps, and DFT finished it. No distortion of lower symmetry was looked for, except any that an order of spins or orbitals brings, so the crystal may be unstable against one.", "The hull is built from a list of measured and predicted phases of these elements, in the same method. Most of those were relaxed by a learned potential and then loosely by DFT, which in a few left the potential's cell as it was.", "In our tests the cohesive energies of 22 transition metals missed by 0.4 eV per atom on average, and a compound carries its elements' errors in proportion.", "The states at the Fermi level are averaged over about 0.1 eV.", "The formation energy is relative to hcp Y (ferromagnetic in r²SCAN, unlike the real metal; the moments lower that metal by about 40 meV per Y atom), fcc Ag and fcc Al."], "values": {"formation_energy_eV_per_atom": -0.443, "energy_above_hull_meV_per_atom": 26, "cohesive_energy_eV_per_atom": 3.97, "band_gap_eV": 0.0, "states_at_fermi_level_per_eV_per_atom": 0.5, "unenhanced_sommerfeld_coefficient_mJ_per_K2_per_mol_of_atoms": 1.17, "density_g_per_cm3": 5.75, "volume_Å3_per_atom": 21.52, "magnetic_order": "none", "dimensions_of_bonding": 3, "is_polar": false, "nearest_neighbours_Å": {"Ag–Al": 2.62, "Y–Ag": 3.12}, "neighbours": {"Y": "6 Ag (3 at 3.12, 2 at 3.30 and 1 at 3.31 Å), 6 Al at 3.16 to 3.29 Å and 2 Y at 3.56 and 3.77 Å", "Ag": "3 Al (2 at 2.62 and 1 at 2.86 Å), 1 Ag at 2.84 Å and 6 Y (3 at 3.12, 2 at 3.30 and 1 at 3.31 Å)", "Al": "3 Ag (2 at 2.62 and 1 at 2.86 Å), 1 Al at 2.63 Å and 6 Y at 3.16 to 3.29 Å"}, "lowest_mixture_of_other_formulas": [{"formula": "YAg2", "space_group": "I4/mmm", "share_of_atoms": 0.5, "formation_energy_eV_per_atom": -0.315, "structure_is_from": "the Materials Project"}, {"formula": "YAl2", "space_group": "Fd-3m", "share_of_atoms": 0.5, "formation_energy_eV_per_atom": -0.581, "structure_is_from": "the Materials Project"}], "energy_above_that_mixture_meV_per_atom": 5}, "structure": {"cell": {"a": 10.516, "b": 4.533, "c": 7.219, "beta": 131.37}, "sites": [["Y", "4i", 0.0404, 0, 0.2963], ["Ag", "4i", 0.3277, 0, 0.2764], ["Al", "4i", 0.3389, 0, 0.8909]], "relaxed_in": "r²SCAN", "before_relaxation": {"source": "a calculated one from the Alexandria database", "space_group": "C2/m", "cell": {"a": 10.552, "b": 4.577, "c": 7.227, "beta": 131.36}, "sites": [["Y", "4i", 0.0397, 0, 0.2952], ["Ag", "4i", 0.327, 0, 0.2764], ["Al", "4i", 0.339, 0, 0.889]]}}, "notes_on_the_results": {"notes": ["The crystal lies 26 meV per atom above another structure of this formula, one built by analogy with a form of CeAgGa, in space group Imm2. That structure has a formation energy of −0.469 eV per atom and 21.5 Å³ per atom, and is listed with 6 atoms in its primitive cell. On its own mesh of k-points, that structure's gap is zero in r²SCAN.", "No lower state came from starting with parallel or opposed spins."]}, "run_times": {"relaxation_and_ground_state": ["The learned potential PET-MAD, first guess at the structure, which DFT may not use (6 atoms): 8 s on 4 vCPUs (Intel Xeon).", "r²SCAN single point, 7 runs (6 atoms): from 13 s (256 k-points, light settings) to 40 s (256 k-points, spin-polarised, light settings) on 4 vCPUs (Intel Xeon), summing to 2.9 min.", "r²SCAN single point, 4 runs (12 atoms, 128 k-points, spin-polarised, light settings): 9 to 19 s each on 16 vCPUs (Intel Xeon), summing to 60 s.", "r²SCAN relaxation (6 atoms, 288 k-points, 5 steps): 10 s on 16 vCPUs (Intel Xeon).", "r²SCAN single point with band energies (6 atoms, 360 k-points, bands at 468 k-points): 18 s on 16 vCPUs (Intel Xeon).", "Together these used 35 vCPU-minutes."]}}